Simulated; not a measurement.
{"material": "GdSi₂ on AlN(000-1)", "family": "contacts to nitride semiconductors", "design": {"semiconductor": "AlN", "face": "(000-1)", "contact": "GdSi2"}, "name": "GdSi₂ on AlN(000-1)", "semiconductor": "AlN", "semiconductor_face": "(000-1)", "contact": "GdSi2", "contact_structure": "ThSi₂ type", "contact_space_group": "I4_1/amd", "spin": "none, so any magnetic order is left out", "terminating_element": null, "segregated_element": null, "method": "Periodic cells of alternating semiconductor and contact, each with two interfaces and its own orientation of the contact, which takes the strain. The learned potential PET-MAD chose each cell's endings and arrangement. Our DFT code then relaxed all but the semiconductor's middle in r²SCAN (PAW, 480 eV). A barrier joins r²SCAN's Fermi level to the bulk's HSE06 band edges through the electrostatic potential in that middle, with spin–orbit coupling in the valence edge. It is the named face's, and the interface energy is the mean of that face's and the opposite one's. The interface energy is against the bulk semiconductor and the strained contact, whose strain energy is the learned potential's, at the chemical potentials given, which are in the middle of any range that is left free, and against the pure element for any added atoms. That with no reservoir has each cell at the potentials that favour it least, of those that the two crystals allow. A relaxation has settled once its forces are under 0.12 eV/Å and the next step promises under 0.03 eV, or once they are under 0.35 eV/Å and two steps have gained under 0.03 eV.", "check_against_measurements": {"summary": "This method failed its comparison with measurements on such contacts. Against published electron barriers of 13 contacts on GaN and AlN, it was 1.16 eV off (root mean square), though studies of n-type and p-type layers differ by more than that among themselves. Within one study, the difference between two contacts was 1.00 eV off, which is worse than the 0.42 eV of predicting none. AlGaN₂, BN, most compounds and interface energies are unchecked. That comparison came before the search was made to favour stoichiometric faces, and a rerun of most of its cases was still worse than predicting none. The calculated gaps of GaN and AlN are 3.15 and 5.61 eV, against a measured 3.43 (Liu et al., MRS Proceedings) and 6.02 (Physical Review B 82, 075208, 2010). So these values are this method's, and aren't known to be a real contact's.", "properties": {}}, "known_limit": "Where our DFT code holds a lanthanide's 4f shell in the core, it uses pslibrary's PAW files with an added f projector. That projector was set by agreement with VASP, so a repeat in VASP isn't wholly independent.", "notes": ["with one cell, the barrier is that of the arrangement found, and another search could give a different one", "on this polar face the barrier is rough, as the potential's slope in the semiconductor's middle is followed in a straight line to the face", "the 4f electrons of Gd are held in the core, as for a trivalent atom", "every interface is clean and at 0 K; the search lets the outer 3 to 4 Å of each crystal mix, which for a reactive metal can take up most or all of the contact, as that may be only 11 Å thick", "the search is short and can miss the lowest arrangement, and the barriers have no image lowering or band bending", "the k-mesh is shifted to leave out the zone's centre, so states at a band's very edge aren't sampled; a negative barrier means that the Fermi level lies in the band, and its size is rough", "VASP supplied the band edges' small steps from the k-mesh to the true extrema, and the spin–orbit shift", "the learned potential was given Y in place of Gd", "in choosing the cells, any more or less N than a stoichiometric face has was priced at whichever end of the semiconductor's range of chemical potentials favours it least", "the search could add or remove outer atoms, so the element that meets the contact needn't be the one that usually ends this face"], "electron_barrier_eV": 3.21, "hole_barrier_eV": 2.4, "hse06_band_gap_eV": 5.61, "interface_energy_J_per_m2": 1.16, "interface_energy_with_no_reservoir_J_per_m2": 1.41, "values_are": "means over the cells", "cells_without_a_result": 0, "barrier_standard_error_eV": 0.27, "barrier_standard_error_is": "from the 0.27 eV by which such a contact's cells usually scatter", "chemical_potentials_against_the_elements_eV": {"Al": -1.63, "N": -1.63, "Gd": -0.92, "Si": -0.46}, "cells": [{"contact_face": "(001)", "contact_strains_percent": [-2.6, -6.2], "area_angstrom2": 75.2, "formula": "Al81Gd25N81Si45", "electron_barrier_eV": 3.21, "hole_barrier_eV": 2.4, "interface_energy_J_per_m2": 1.16, "rough_electron_barrier_at_the_opposite_face_eV": 2.13, "k_mesh": [6, 2, 1], "largest_force_eV_per_angstrom": 0.081, "relaxation_settled": true, "thickest_mixed_layer_angstrom": 0.0, "contact_atoms": 70, "contact_atoms_over_3.6_angstrom_from_the_semiconductors": 54, "structure_from_the_learned_potential": {"lattice_angstrom": [[4.659, 2.69, 0.0], [-9.318, 10.759, 0.0], [4.898, -4.456, 40.547]], "species": ["Si", "Si", "Si", "Si", "Si", "Gd", "Gd", "Gd", "Gd", "Gd", "Si", "Si", "Si", "Si", "Si", "Al", "Al", "Al", "Al", "Al", "Al", "Al", "Al", "Al", "N", "N", "N", "N", "N", "N", "N", "N", "N", "Al", "Al", "Al", "Al", "Al", "Al", "Al", "Al", "Al", "N", "N", "N", "N", "N", "N", "N", "N", "N", "Al", "Al", "Al", "Al", "Al", "Al", "Al", "Al", "Al", "N", "N", "N", "N", "N", "N", "N", "N", "N", "Al", "Al", "Al", "Al", "Al", "Al", "Al", "Al", "Al", "N", "N", "N", "N", "N", "N", "N", "N", "N", "Al", "Al", "Al", "Al", "Al", "Al", "Al", "Al", "Al", "N", "N", "N", "N", "N", "N", "N", "N", "N", "Al", "Al", "Al", "Al", "Al", "Al", "Al", "Al", "Al", "N", "N", "N", "N", "N", "N", "N", "N", "N", "Al", "Al", "Al", "Al", "Al", "Al", "Al", "Al", "Al", "N", "N", "N", "N", "N", "N", "N", "N", "N", "Al", "Al", "Al", "Al", "Al", "Al", "Al", "Al", "Al", "N", "N", "N", "N", "N", "N", "N", "N", "N", "Al", "Al", "Al", "Al", "Al", "Al", "Al", "Al", "Al", "N", "N", "N", "N", "N", "N", "N", "N", "N", "Gd", "Gd", "Gd", "Gd", "Gd", "Si", "Si", "Si", "Si", "Si", "Si", "Si", "Si", "Si", "Si", "Gd", "Gd", "Gd", "Gd", "Gd", "Si", "Si", "Si", "Si", "Si", "Si", "Si", "Si", "Si", "Si", "Gd", "Gd", "Gd", "Gd", "Gd", "Si", "Si", "Si", "Si", "Si", "Si", "Si", "Si", "Si", "Si", "Gd", "Gd", "Gd", "Gd", "Gd", "Si", "Si", "Si", "Si", "Si"], "cartesian_positions_angstrom": [[-3.251, 8.224, -14.713], [3.296, 2.35, -14.703], [-6.981, 9.357, -14.715], [0.504, 7.21, -14.694], [-0.473, 3.404, -14.685], [-4.631, 10.669, -13.591], [-5.6, 6.922, -13.588], [1.856, 4.756, -13.556], [0.965, 1.017, -13.532], [-1.808, 5.842, -13.509], [3.315, 2.371, -12.409], [-6.94, 9.329, -12.406], [-3.249, 8.271, -12.397], [0.521, 7.214, -12.4], [-0.445, 3.401, -12.349], [0.018, 5.376, -10.32], [-1.557, 8.058, -10.324], [1.564, 2.71, -10.311], [-6.232, 10.752, -10.306], [4.622, 2.673, -10.24], [-3.078, 10.771, -10.234], [-3.142, 5.356, -10.217], [-4.631, 8.082, -10.208], [-1.534, 2.702, -10.151], [-1.562, 6.255, -9.746], [1.529, 0.901, -9.741], [-4.667, 11.628, -9.699], [-4.687, 6.283, -9.677], [1.552, 6.257, -9.637], [-3.077, 8.987, -9.64], [-6.183, 8.971, -9.64], [0.037, 3.605, -9.628], [3.096, 3.597, -9.634], [-1.551, 6.273, -7.764], [1.547, 0.901, -7.763], [-4.661, 11.646, -7.746], [-4.669, 6.278, -7.736], [0.014, 3.594, -7.711], [-3.095, 8.969, -7.719], [-6.206, 8.972, -7.718], [1.547, 6.27, -7.714], [3.1, 3.584, -7.714], [-3.105, 5.384, -7.198], [-4.654, 13.443, -7.198], [-6.22, 10.769, -7.189], [-1.549, 8.057, -7.183], [-4.653, 8.069, -7.176], [-3.104, 10.764, -7.177], [-1.548, 2.693, -7.173], [1.556, 2.678, -7.169], [-0.009, 5.386, -7.17], [-6.214, 10.762, -5.264], [-4.656, 8.069, -5.256], [-3.106, 10.762, -5.257], [-3.104, 5.383, -5.267], [-1.551, 8.064, -5.261], [-1.551, 2.69, -5.253], [-0.004, 5.383, -5.254], [0.005, -0.003, -5.267], [1.554, 2.684, -5.254], [1.552, 0.893, -4.69], [-6.21, 8.968, -4.695], [-4.662, 11.656, -4.694], [-4.659, 6.274, -4.695], [-3.102, 8.966, -4.694], [-3.106, 3.59, -4.696], [-1.556, 6.275, -4.688], [3.11, 3.583, -4.696], [0.002, 3.587, -4.691], [1.553, 0.897, -2.781], [-6.212, 8.966, -2.781], [-4.659, 11.656, -2.781], [-4.659, 6.276, -2.781], [-3.106, 8.966, -2.781], [-3.106, 3.586, -2.781], [-1.553, 6.276, -2.781], [3.106, 3.586, -2.781], [0.0, 3.586, -2.781], [-6.212, 10.759, -2.193], [-4.659, 8.069, -2.193], [-3.106, 10.759, -2.193], [-3.106, 5.38, -2.193], [-1.553, 8.069, -2.193], [-1.553, 2.69, -2.193], [0.0, 5.38, -2.193], [0.0, 0.0, -2.193], [1.553, 2.69, -2.193], [-6.212, 10.759, -0.294], [-4.659, 8.069, -0.294], [-3.106, 10.759, -0.294], [-3.106, 5.38, -0.294], [-1.553, 8.069, -0.294], [-1.553, 2.69, -0.294], [0.0, 5.38, -0.294], [0.0, 0.0, -0.294], [1.553, 2.69, -0.294], [1.553, 0.897, 0.294], [-6.212, 8.966, 0.294], [-4.659, 11.656, 0.294], [-4.659, 6.276, 0.294], [-3.106, 8.966, 0.294], [-3.106, 3.586, 0.294], [-1.553, 6.276, 0.294], [3.106, 3.586, 0.294], [0.0, 3.586, 0.294], [1.553, 0.897, 2.193], [-6.212, 8.966, 2.193], [-4.659, 11.656, 2.193], [-4.659, 6.276, 2.193], [-3.106, 8.966, 2.193], [-3.106, 3.586, 2.193], [-1.553, 6.276, 2.193], [3.106, 3.586, 2.193], [0.0, 3.586, 2.193], [-6.212, 10.759, 2.781], [-4.659, 8.069, 2.781], [-3.106, 10.759, 2.781], [-3.106, 5.38, 2.781], [-1.553, 8.069, 2.781], [-1.553, 2.69, 2.781], [0.0, 5.38, 2.781], [0.0, 0.0, 2.781], [1.553, 2.69, 2.781], [-6.214, 10.762, 4.676], [-4.657, 8.065, 4.677], [-3.107, 10.758, 4.677], [-3.105, 5.382, 4.676], [-1.546, 8.071, 4.673], [-1.554, 2.687, 4.678], [-0.003, 5.38, 4.678], [0.005, 0.004, 4.672], [1.556, 2.688, 4.676], [1.551, 0.9, 5.292], [-6.211, 8.966, 5.268], [-4.662, 11.663, 5.27], [-4.656, 6.272, 5.294], [-3.1, 8.958, 5.271], [-3.109, 3.589, 5.273], [-1.556, 6.283, 5.281], [3.111, 3.579, 5.28], [0.002, 3.582, 5.272], [-6.215, 8.964, 7.152], [-3.094, 8.95, 7.156], [-4.668, 11.672, 7.155], [-0.001, 3.577, 7.158], [1.544, 6.281, 7.159], [3.117, 3.571, 7.17], [-1.56, 6.292, 7.171], [1.556, 0.908, 7.19], [-4.648, 6.272, 7.192], [-3.126, 10.748, 7.721], [-1.566, 2.677, 7.74], [-0.017, 5.374, 7.743], [-4.657, 8.078, 7.76], [-6.206, 10.755, 7.764], [1.558, 2.707, 7.797], [-3.087, 5.375, 7.802], [-9.301, 10.762, 7.816], [-1.542, 8.078, 7.819], [-3.181, 10.716, 9.57], [-1.624, 2.666, 9.598], [-0.058, 5.324, 9.602], [-4.696, 8.1, 9.635], [-6.21, 10.709, 9.641], [1.562, 2.744, 9.699], [-3.054, 5.359, 9.705], [-9.238, 10.786, 9.733], [-1.489, 8.123, 9.737], [-6.297, 8.915, 10.222], [-0.077, 3.552, 10.27], [1.488, 6.222, 10.273], [-4.562, 6.33, 10.32], [1.641, 0.959, 10.33], [-3.117, 8.966, 10.354], [-4.668, 11.642, 10.357], [3.167, 3.591, 10.39], [-1.517, 6.324, 10.408], [-6.214, 12.274, 12.104], [-3.36, 7.298, 12.112], [-0.63, 2.392, 12.246], [0.239, 6.283, 12.254], [-7.193, 8.33, 12.279], [-4.886, 9.715, 13.423], [-8.522, 10.786, 13.424], [-2.057, 4.86, 13.434], [1.644, 3.822, 13.44], [-1.092, 8.652, 13.448], [-4.415, 11.607, 14.731], [1.21, 1.921, 14.73], [-1.62, 6.764, 14.74], [-5.301, 7.842, 14.748], [-2.529, 2.998, 14.758], [3.527, 3.268, 15.916], [-0.202, 4.347, 15.931], [-3.936, 5.414, 15.928], [-2.993, 9.191, 15.925], [-6.729, 10.257, 15.924], [-2.533, 2.997, 17.119], [-1.605, 6.76, 17.108], [-5.33, 7.843, 17.112], [-4.399, 11.604, 17.102], [1.194, 1.922, 17.099], [-0.664, 2.46, 18.413], [0.26, 6.23, 18.416], [-3.464, 7.306, 18.412], [-7.195, 8.382, 18.415], [-6.26, 12.148, 18.407], [-2.066, 4.884, 19.62], [-1.134, 8.65, 19.617], [-4.863, 9.726, 19.617], [-8.588, 10.801, 19.616], [1.661, 3.805, 19.615], [-0.67, 2.459, 20.85], [0.267, 6.225, 20.852], [-3.463, 7.308, 20.851], [-7.191, 8.378, 20.851], [-6.255, 12.142, 20.85], [-0.208, 4.343, 22.167], [-3.927, 5.421, 22.163], [-3.001, 9.187, 22.176], [-6.726, 10.261, 22.171], [3.524, 3.265, 22.17], [1.19, 1.924, 23.382], [-2.536, 2.991, 23.398], [-1.603, 6.773, 23.382], [-5.335, 7.843, 23.396], [-4.396, 11.602, 23.4], [-0.211, 4.343, 24.572], [-3.936, 5.43, 24.555], [-3.01, 9.184, 24.602], [-6.729, 10.267, 24.57], [3.527, 3.254, 24.582]]}, "structure_relaxed_in_r2scan": {"lattice_angstrom": [[4.659, 2.69, 0.0], [-9.318, 10.759, 0.0], [4.892, -4.471, 40.707]], "species": ["Si", "Si", "Si", "Si", "Si", "Gd", "Gd", "Gd", "Gd", "Gd", "Si", "Si", "Si", "Si", "Si", "Al", "Al", "Al", "Al", "Al", "Al", "Al", "Al", "Al", "N", "N", "N", "N", "N", "N", "N", "N", "N", "Al", "Al", "Al", "Al", "Al", "Al", "Al", "Al", "Al", "N", "N", "N", "N", "N", "N", "N", "N", "N", "Al", "Al", "Al", "Al", "Al", "Al", "Al", "Al", "Al", "N", "N", "N", "N", "N", "N", "N", "N", "N", "Al", "Al", "Al", "Al", "Al", "Al", "Al", "Al", "Al", "N", "N", "N", "N", "N", "N", "N", "N", "N", "Al", "Al", "Al", "Al", "Al", "Al", "Al", "Al", "Al", "N", "N", "N", "N", "N", "N", "N", "N", "N", "Al", "Al", "Al", "Al", "Al", "Al", "Al", "Al", "Al", "N", "N", "N", "N", "N", "N", "N", "N", "N", "Al", "Al", "Al", "Al", "Al", "Al", "Al", "Al", "Al", "N", "N", "N", "N", "N", "N", "N", "N", "N", "Al", "Al", "Al", "Al", "Al", "Al", "Al", "Al", "Al", "N", "N", "N", "N", "N", "N", "N", "N", "N", "Al", "Al", "Al", "Al", "Al", "Al", "Al", "Al", "Al", "N", "N", "N", "N", "N", "N", "N", "N", "N", "Gd", "Gd", "Gd", "Gd", "Gd", "Si", "Si", "Si", "Si", "Si", "Si", "Si", "Si", "Si", "Si", "Gd", "Gd", "Gd", "Gd", "Gd", "Si", "Si", "Si", "Si", "Si", "Si", "Si", "Si", "Si", "Si", "Gd", "Gd", "Gd", "Gd", "Gd", "Si", "Si", "Si", "Si", "Si", "Si", "Si", "Si", "Si", "Si", "Gd", "Gd", "Gd", "Gd", "Gd", "Si", "Si", "Si", "Si", "Si"], "cartesian_positions_angstrom": [[-3.231, 8.239, -14.715], [3.319, 2.364, -14.721], [-6.964, 9.364, -14.706], [0.525, 7.223, -14.713], [-0.452, 3.416, -14.689], [-4.618, 10.681, -13.61], [-5.578, 6.932, -13.615], [1.876, 4.77, -13.595], [0.988, 1.033, -13.561], [-1.784, 5.856, -13.546], [3.326, 2.375, -12.418], [-6.935, 9.338, -12.401], [-3.237, 8.286, -12.386], [0.533, 7.227, -12.418], [-0.426, 3.418, -12.345], [0.016, 5.372, -10.344], [-1.567, 8.062, -10.345], [1.561, 2.712, -10.336], [-6.231, 10.746, -10.33], [4.622, 2.671, -10.274], [-3.072, 10.775, -10.252], [-3.143, 5.356, -10.263], [-4.624, 8.09, -10.225], [-1.524, 2.707, -10.18], [-1.562, 6.258, -9.742], [1.53, 0.902, -9.737], [-4.666, 11.629, -9.694], [-4.686, 6.283, -9.681], [1.554, 6.256, -9.646], [-3.078, 8.995, -9.618], [-6.179, 8.968, -9.624], [0.037, 3.604, -9.607], [3.096, 3.601, -9.639], [-1.553, 6.273, -7.793], [1.546, 0.899, -7.791], [-4.661, 11.646, -7.77], [-4.669, 6.277, -7.764], [0.014, 3.594, -7.724], [-3.096, 8.97, -7.731], [-6.205, 8.971, -7.734], [1.547, 6.268, -7.746], [3.098, 3.587, -7.743], [-3.105, 5.382, -7.196], [-4.657, 13.445, -7.195], [-6.22, 10.77, -7.184], [-1.548, 8.057, -7.178], [-4.654, 8.066, -7.166], [-3.106, 10.766, -7.165], [-1.551, 2.693, -7.165], [1.557, 2.676, -7.165], [-0.011, 5.389, -7.167], [-6.215, 10.764, -5.274], [-4.656, 8.067, -5.264], [-3.109, 10.763, -5.264], [-3.106, 5.382, -5.28], [-1.55, 8.063, -5.271], [-1.554, 2.689, -5.263], [-0.004, 5.385, -5.266], [0.004, -0.002, -5.28], [1.555, 2.684, -5.264], [1.551, 0.893, -4.681], [-6.21, 8.968, -4.686], [-4.663, 11.657, -4.684], [-4.659, 6.273, -4.684], [-3.102, 8.967, -4.685], [-3.107, 3.59, -4.685], [-1.557, 6.274, -4.68], [3.109, 3.583, -4.686], [0.001, 3.588, -4.684], [1.553, 0.897, -2.781], [-6.212, 8.966, -2.781], [-4.659, 11.656, -2.781], [-4.659, 6.276, -2.781], [-3.106, 8.966, -2.781], [-3.106, 3.586, -2.781], [-1.553, 6.276, -2.781], [3.106, 3.586, -2.781], [0.0, 3.586, -2.781], [-6.212, 10.759, -2.193], [-4.659, 8.069, -2.193], [-3.106, 10.759, -2.193], [-3.106, 5.38, -2.193], [-1.553, 8.069, -2.193], [-1.553, 2.69, -2.193], [0.0, 5.38, -2.193], [0.0, 0.0, -2.193], [1.553, 2.69, -2.193], [-6.212, 10.759, -0.294], [-4.659, 8.069, -0.294], [-3.106, 10.759, -0.294], [-3.106, 5.38, -0.294], [-1.553, 8.069, -0.294], [-1.553, 2.69, -0.294], [0.0, 5.38, -0.294], [0.0, 0.0, -0.294], [1.553, 2.69, -0.294], [1.553, 0.897, 0.294], [-6.212, 8.966, 0.294], [-4.659, 11.656, 0.294], [-4.659, 6.276, 0.294], [-3.106, 8.966, 0.294], [-3.106, 3.586, 0.294], [-1.553, 6.276, 0.294], [3.106, 3.586, 0.294], [0.0, 3.586, 0.294], [1.553, 0.897, 2.193], [-6.212, 8.966, 2.193], [-4.659, 11.656, 2.193], [-4.659, 6.276, 2.193], [-3.106, 8.966, 2.193], [-3.106, 3.586, 2.193], [-1.553, 6.276, 2.193], [3.106, 3.586, 2.193], [0.0, 3.586, 2.193], [-6.212, 10.759, 2.781], [-4.659, 8.069, 2.781], [-3.106, 10.759, 2.781], [-3.106, 5.38, 2.781], [-1.553, 8.069, 2.781], [-1.553, 2.69, 2.781], [0.0, 5.38, 2.781], [0.0, 0.0, 2.781], [1.553, 2.69, 2.781], [-6.216, 10.761, 4.685], [-4.659, 8.065, 4.686], [-3.108, 10.758, 4.686], [-3.106, 5.382, 4.684], [-1.548, 8.071, 4.681], [-1.556, 2.687, 4.686], [-0.004, 5.379, 4.686], [0.004, 0.003, 4.68], [1.555, 2.689, 4.684], [1.551, 0.9, 5.28], [-6.212, 8.966, 5.261], [-4.663, 11.662, 5.261], [-4.656, 6.273, 5.28], [-3.102, 8.959, 5.261], [-3.11, 3.589, 5.263], [-1.556, 6.283, 5.269], [3.11, 3.58, 5.269], [0.0, 3.582, 5.263], [-6.216, 8.963, 7.162], [-3.096, 8.949, 7.16], [-4.67, 11.672, 7.161], [-0.002, 3.577, 7.164], [1.544, 6.281, 7.165], [3.115, 3.57, 7.173], [-1.562, 6.292, 7.174], [1.556, 0.907, 7.193], [-4.65, 6.274, 7.194], [-3.129, 10.747, 7.7], [-1.567, 2.676, 7.719], [-0.018, 5.375, 7.72], [-4.657, 8.078, 7.739], [-6.206, 10.756, 7.741], [1.556, 2.707, 7.769], [-3.091, 5.376, 7.772], [-9.303, 10.764, 7.79], [-1.542, 8.078, 7.792], [-3.178, 10.719, 9.564], [-1.622, 2.67, 9.595], [-0.056, 5.326, 9.594], [-4.693, 8.098, 9.637], [-6.21, 10.714, 9.638], [1.563, 2.738, 9.692], [-3.06, 5.363, 9.695], [-9.246, 10.782, 9.728], [-1.497, 8.121, 9.732], [-6.293, 8.918, 10.185], [-0.07, 3.552, 10.23], [1.488, 6.23, 10.229], [-4.569, 6.321, 10.281], [1.631, 0.954, 10.287], [-3.117, 8.967, 10.317], [-4.667, 11.643, 10.317], [3.162, 3.593, 10.345], [-1.521, 6.32, 10.354], [-6.223, 12.246, 12.166], [-3.379, 7.294, 12.172], [-0.632, 2.4, 12.27], [0.245, 6.28, 12.271], [-7.21, 8.339, 12.294], [-4.891, 9.716, 13.445], [-8.536, 10.795, 13.457], [-2.052, 4.866, 13.456], [1.649, 3.822, 13.465], [-1.104, 8.658, 13.469], [-4.409, 11.604, 14.729], [1.208, 1.924, 14.736], [-1.611, 6.765, 14.74], [-5.31, 7.844, 14.739], [-2.524, 3.0, 14.748], [3.528, 3.266, 15.938], [-0.196, 4.346, 15.948], [-3.932, 5.416, 15.948], [-2.995, 9.185, 15.933], [-6.726, 10.258, 15.948], [-2.53, 3.004, 17.128], [-1.599, 6.76, 17.124], [-5.328, 7.842, 17.122], [-4.395, 11.603, 17.118], [1.199, 1.919, 17.122], [-0.666, 2.461, 18.421], [0.264, 6.227, 18.428], [-3.463, 7.308, 18.419], [-7.192, 8.376, 18.424], [-6.255, 12.146, 18.42], [-2.064, 4.881, 19.678], [-1.13, 8.648, 19.66], [-4.859, 9.724, 19.67], [-8.586, 10.797, 19.669], [1.666, 3.808, 19.656], [-0.658, 2.458, 20.91], [0.267, 6.225, 20.919], [-3.457, 7.304, 20.913], [-7.185, 8.375, 20.915], [-6.257, 12.145, 20.917], [-0.199, 4.34, 22.242], [-3.925, 5.421, 22.239], [-2.992, 9.183, 22.246], [-6.721, 10.261, 22.241], [3.531, 3.267, 22.24], [1.202, 1.922, 23.509], [-2.527, 2.988, 23.492], [-1.594, 6.77, 23.496], [-5.323, 7.841, 23.506], [-4.388, 11.6, 23.49], [-0.199, 4.349, 24.72], [-3.918, 5.424, 24.699], [-2.996, 9.19, 24.739], [-6.71, 10.266, 24.709], [3.537, 3.252, 24.72]]}}], "notes_on_the_results": {"notes": ["the search could add or remove atoms at the chemical potentials given, as if from a reservoir, and the interface energy includes what that gained; had the two crystals been their only source, with pure elements left over, the same cells would give 1.41 J/m², or less if those elements reacted in turn"]}, "run_times": ["structure search with the learned potential PET-MAD (232 atoms): 731 s on 16 vCPUs (AMD EPYC).", "r²SCAN relaxation in our DFT code (232 atoms): 4,523 s on 16 vCPUs (Intel Xeon).", "r²SCAN single point in our DFT code (232 atoms): 1,060 s on 16 vCPUs (Intel Xeon)."]}